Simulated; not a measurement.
{"formula": "Ti5Ge2Sb", "space_group": "I4/mcm", "property": "Mössbauer parameters", "of": {"nucleus": "121Sb"}, "method": {"name": "r²SCAN", "program": "dft", "known_error": "In our tests its isomer shifts missed 16 measured ones by 0.5 mm/s on average, and its quadrupole couplings missed 83 measured ones of various elements, three of them Sb's, by 10% in the median."}, "notes": ["The parameters are for atoms at rest. Velocities are for the γ ray of 37.13 keV. The coupling is eQVzz, for the ground level's tabulated quadrupole moment Q of −543 mb (Stone, IAEA, INDC(NDS)-0833, 2021).", "The isomer shift is against InSb, from the density at the nucleus by a straight line that is fitted to the measured shifts of 16 sites. In our tests that line put InSb itself at +0.47 mm/s, and not at zero. How well it ranks similar crystals hasn't been tested.", "Spin–orbit coupling is left out, which can move the gradients at and beside Sb. In our tests it moved some heavy elements' by next to nothing, and Bi's in Bi₂Se₃ by over half."], "values": {"sites": {"Sb": {"isomer_shift_mm_per_s": 2.45, "quadrupole_coupling_mm_per_s": -2.79, "Vzz_1e21_V_per_m2": 6.37, "asymmetry": 0, "Vzz_axis": "along c (towards a neighbouring Ti)"}}}, "structure": {"cell": {"a": 6.707, "c": 12.012}, "sites": [["Ti", "4c", 0, 0, 0], ["Ti", "16l", 0.1587, 0.6587, 0.1482], ["Ge", "8h", 0.3603, 0.8603, 0], ["Sb", "4a", 0, 0, 0.25]], "relaxed_in": "r²SCAN", "starting_structure": "a calculated one from the Alexandria database"}, "ground_state": {"method": "r²SCAN", "program": "dft", "energy_above_hull_meV_per_atom": 26, "magnetic_order": "none"}, "notes_on_the_results": {"notes": ["By Löwdin's projections, Sb's valence shell holds 1.49 s and 3.86 p electrons, of which the p orbital along the axis of Vzz holds 1.27 electrons, and the two across it 1.30 each on average. These counts move charge from anions to cations, so they compare only between sites with like neighbours, and to about 0.03 electron. In our tests an imbalance of under 0.2 electron followed the gradient poorly. In a few test crystals an s electron was worth about −19 mm/s of shift, and a p electron +1."]}, "run_times": {"this_property": ["r²SCAN single point with electric field gradients (16 atoms, 800 k-points): 12 s on 16 vCPUs (AMD EPYC).", "r²SCAN single point with electric field gradients (16 atoms, 392 k-points): 31 s on 4 vCPUs (Intel Xeon).", "r²SCAN single point (16 atoms, 392 k-points): 42 s on 4 vCPUs (AMD EPYC).", "Together these used 8.1 vCPU-minutes."]}}